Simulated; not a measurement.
{"formula": "Pt9Cu2Ag", "space_group": "P4/mmm", "property": "relaxed structure and formation energy", "method": {"name": "r²SCAN", "program": "our DFT code", "known_error": "On alloys and other crystals with few anions or none in our tests, it missed measured formation enthalpies by 0.05 eV per atom and volumes by 1.5% on average. Its competing phases and elements may have used any of our builds. Put on one zero, their energies agreed within 0.13 meV per atom in nine of ten, but about one magnetic run in fifty ended in another state."}, "notes": ["A learned potential took the relaxation's first steps, and DFT finished it. No distortion of lower symmetry was looked for, except any that an order of spins or orbitals brings, so the crystal may be unstable against one.", "The values with spin–orbit coupling rest on a further run, with no atom moved. All the others leave it out. In our tests on six compounds, our DFT code and VASP differed by 0.01 eV per atom on average in the coupling's effect on the formation energy.", "The hull is built from a list of measured and predicted phases of these elements, in the same method. Most of those were relaxed by a learned potential and then loosely by DFT, which in a few left the potential's cell as it was.", "In our tests the cohesive energies of 22 transition metals missed by 0.4 eV per atom on average, and a compound carries its elements' errors in proportion.", "The states at the Fermi level are averaged over about 0.1 eV.", "A label such as Pt1 counts that element's sites, in the structure's order.", "The formation energy is relative to fcc Pt, fcc Cu and fcc Ag.", "Our list of phases has no other structure of this formula, so none was compared."], "structure": {"cell": {"a": 3.902, "c": 11.678}, "sites": [["Pt", "1a", 0, 0, 0], ["Pt", "2e", 0, 0.5, 0.5], ["Pt", "2g", 0, 0, 0.3372], ["Pt", "4i", 0, 0.5, 0.1746], ["Cu", "2h", 0.5, 0.5, 0.3366], ["Ag", "1c", 0.5, 0.5, 0]], "relaxed_in": "r²SCAN", "before_relaxation": {"source": "a calculated one from the Alexandria database", "space_group": "P4/mmm", "cell": {"a": 3.94, "c": 11.811}, "sites": [["Pt", "1a", 0, 0, 0], ["Pt", "2e", 0, 0.5, 0.5], ["Pt", "2g", 0, 0, 0.3371], ["Pt", "4i", 0, 0.5, 0.1746], ["Cu", "2h", 0.5, 0.5, 0.3368], ["Ag", "1c", 0.5, 0.5, 0]]}}, "values": {"formation_energy_eV_per_atom": -0.089, "energy_above_hull_meV_per_atom": 23, "cohesive_energy_eV_per_atom": 5.24, "band_gap_eV": 0.0, "states_at_fermi_level_per_eV_per_atom": 0.76, "unenhanced_sommerfeld_coefficient_mJ_per_K2_per_mol_of_atoms": 1.8, "density_g_per_cm3": 18.59, "volume_Å3_per_atom": 14.82, "magnetic_order": "none", "formation_energy_with_spin_orbit_eV_per_atom": -0.072, "band_gap_with_spin_orbit_eV": 0.0, "states_at_fermi_level_with_spin_orbit_per_eV_per_atom": 0.82, "dimensions_of_bonding": 3, "is_polar": false, "nearest_neighbours_Å": {"Pt–Cu": 2.72, "Pt–Pt": 2.72, "Pt–Ag": 2.76}, "neighbours": {"Pt1": "4 Ag at 2.76 Å and 8 Pt at 2.82 Å [cuboctahedron]", "Pt2": "8 Pt (4 at 2.72 and 4 at 2.76 Å) and 4 Cu at 2.73 Å [cuboctahedron]", "Pt3": "8 Pt at 2.72 Å and 4 Cu at 2.76 Å [cuboctahedron]", "Pt4": "2 Cu at 2.72 Å, 8 Pt (2 at 2.72, 4 at 2.76 and 2 at 2.82 Å) and 2 Ag at 2.82 Å [cuboctahedron]", "Cu": "12 Pt (4 at 2.72, 4 at 2.73 and 4 at 2.76 Å) [cuboctahedron]", "Ag": "12 Pt (4 at 2.76 and 8 at 2.82 Å) [cuboctahedron]"}, "shortest_distances_of_other_pairs_Å": {"Cu–Cu": 3.82, "Ag–Ag": 3.9, "Cu–Ag": 3.93}, "lowest_mixture_of_other_formulas": [{"formula": "Pt3Cu", "space_group": "Cmmm", "share_of_atoms": 0.5, "formation_energy_eV_per_atom": -0.141, "structure_is_from": "Alexandria"}, {"formula": "Pt7Cu", "space_group": "Fm-3m", "share_of_atoms": 0.333, "formation_energy_eV_per_atom": -0.082, "structure_is_from": "the Materials Project"}, {"formula": "PtAg", "space_group": "R-3m", "share_of_atoms": 0.167, "formation_energy_eV_per_atom": -0.082, "structure_is_from": "the Materials Project"}], "energy_above_that_mixture_meV_per_atom": 23}, "notes_on_the_results": {"notes": ["No lower state came from starting with parallel or opposed spins."]}, "run_times": {"relaxation_and_ground_state": ["The learned potential PET-MAD, first guess at the structure, which DFT may not use (12 atoms): 12 s on 4 vCPUs (AMD EPYC).", "Our DFT code, r²SCAN single point, 12 runs (12 atoms): from 12 s (243 k-points, light settings) to 57 s (486 k-points) on 4 vCPUs (Intel Xeon), summing to 6.3 min.", "Our DFT code, r²SCAN single point, 2 runs (12 atoms, 243 k-points, spin-polarised, light settings): 8 to 14 s each on 16 vCPUs (AMD EPYC).", "Our DFT code, r²SCAN relaxation (12 atoms, 200 k-points, 4 steps): 9 s on 16 vCPUs (AMD EPYC).", "Our DFT code, r²SCAN single point with band energies (12 atoms, 256 k-points, bands at 126 k-points): 10 s on 16 vCPUs (AMD EPYC).", "Our DFT code, r²SCAN single point with density of states (12 atoms, 128 k-points, 1,024-point k-mesh for the density of states): 30 s on 4 vCPUs (Intel Xeon).", "Our DFT code, r²SCAN+SOC single point with density of states (12 atoms, 128 k-points, 1,024-point k-mesh for the density of states): 25 s on 16 vCPUs (AMD EPYC).", "Together these used 46 vCPU-minutes."]}}